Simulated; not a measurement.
{"formula": "ScHf4C3N2", "space_group": "R-3m", "property": "electric field gradients and quadrupole couplings", "method": {"name": "r²SCAN", "program": "dft", "known_error": "In our tests on 74 crystals, 83 quadrupole couplings of various elements lay typically 10% from the measured ones, and within 25% four times in five, though small ones can be far off."}, "notes": ["The gradients are for atoms at rest. Vzz is the tensor's principal value of largest size. A coupling is the size of eQVzz/h, for the isotope's tabulated quadrupole moment Q (Stone, IAEA, INDC(NDS)-0833, 2021). A site's number counts its element's sites in the structure's order.", "Spin–orbit coupling is left out, which can move the gradients at and beside Hf. In our tests it moved some heavy elements' by next to nothing, and Bi's in Bi₂Se₃ by over half."], "caution": "Some of these results are doubtful; see the notes after them.", "structure": {"cell": {"a": 3.251, "c": 39.697}, "sites": [["Sc", "3a", 0, 0, 0], ["Hf", "6c", 0, 0, 0.2], ["Hf", "6c", 0, 0, 0.3999], ["C", "3b", 0, 0, 0.5], ["C", "6c", 0, 0, 0.0982], ["N", "6c", 0, 0, 0.3009]], "relaxed_in": "r²SCAN", "starting_structure": "a calculated one, made by putting other elements into a structure from the Materials Project or the Crystallography Open Database and relaxing it with the learned potential PET-OMat"}, "values": {"sites": {"Sc": {"Vzz_1e21_V_per_m2": 0.55, "asymmetry": 0.0, "Vzz_axis": "along c", "isotope": "45Sc", "quadrupole_coupling_size_MHz": 2.92, "highest_NQR_line_MHz": 0.625}, "Hf1": {"Vzz_1e21_V_per_m2": null}, "Hf2": {"Vzz_1e21_V_per_m2": 2.64, "asymmetry": 0.0, "isotope": "177Hf", "quadrupole_coupling_size_MHz": 215, "highest_NQR_line_MHz": 46.2}, "C1": {"Vzz_1e21_V_per_m2": 0.42, "asymmetry": 0.0}, "C2": {"Vzz_1e21_V_per_m2": 0.26, "asymmetry": 0.0}, "N": {"Vzz_1e21_V_per_m2": -0.56, "asymmetry": 0.0, "isotope": "14N", "quadrupole_coupling_size_MHz": 0.275, "highest_NQR_line_MHz": 0.206}}}, "ground_state": {"method": "r²SCAN", "program": "dft", "energy_above_hull_meV_per_atom": 4, "magnetic_order": "none"}, "notes_on_the_results": {"notes": ["In 10²¹ V/m², Vzz comes out as +0.12 (asymmetry 0.00) at Hf1. That isn't given as a value, since it changes much with the k-points.", "At Hf2, C1, C2 and N, a coarser mesh of k-points may change the gradient by up to a quarter, or by 0.04 × 10²¹ V/m² where it is small."]}, "run_times": {"this_property": ["r²SCAN single point with electric field gradients, 2 runs (10 atoms): 12 s (1,600 k-points) and 20 s (3,125 k-points) on 16 vCPUs (AMD EPYC)."]}}